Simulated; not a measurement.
{"formula": "Gd2Ti2O7", "space_group": "C2/m", "property": "Bader charges", "method": {"name": "r²SCAN, with Bader's analysis of the density", "program": "our DFT code", "known_error": "In our tests on over 100 crystals, our DFT code's and VASP's mean charges of an element differed by 0.01 e in the median, and by about 0.3 e at most, in perchlorates, where our DFT code's match a calculation with all the electrons."}, "notes": ["Sites are numbered by element in the order of the structure's list, and are given only where an element's atoms differ by 0.05 e or more.", "A Bader charge is not an oxidation state: in a salt it's usually smaller, and in an alloy it also counts how the atoms share the space.", "Our own script averages the atoms' charges, and gives any maximum of the density on a bond between two like atoms of a non-metal or metalloid to those atoms.", "The remaining notes are on the crystal's structure and ground state.", "In a wide-gap oxide of Ti, V, Nb, Ta, Mo or W, the gap in r²SCAN is typically 0 to 15% below the measured edge of absorption, by our tests.", "r²SCAN can choose the wrong magnetic order, or give one to a crystal that really has none."], "structure": {"cell": {"a": 6.938, "b": 9.421, "c": 5.216, "beta": 101.39}, "sites": [["Gd", "4g", 0, 0.3078, 0], ["Ti", "4i", 0.2406, 0, 0.4067], ["O", "2c", 0, 0, 0.5], ["O", "4i", 0.4159, 0, 0.7219], ["O", "8j", 0.2366, 0.1607, 0.2117]], "relaxed_in": "r²SCAN", "starting_structure": "a calculated one from the Alexandria database"}, "values": {"mean_charges_e": {"Gd": 2.2, "Ti": 2.28, "O": -1.28}, "charges_of_unlike_sites_e": {"O1": -1.2, "O2": -1.31, "O3": -1.29}, "mean_basin_volumes_Å3": {"Gd": 15.5, "Ti": 8.0, "O": 17.2}}, "ground_state": {"method": "r²SCAN", "program": "our DFT code", "energy_above_hull_meV_per_atom": 44, "magnetic_order": "antiferromagnetic"}, "notes_on_the_results": {"notes": ["The remaining notes are on the crystal's structure and ground state.", "The crystal lies 44 meV per atom above another structure of this formula, one from the Materials Project in space group Fd-3m."]}, "run_times": {"this_property": ["Our DFT code, r²SCAN single point with Bader charges (11 atoms, 240 k-points, spin-polarised): 36 s on 16 vCPUs (AMD EPYC)."]}}